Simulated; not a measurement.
{"formula": "C8H12Ag2N4O6S", "space_group": "C2/c", "property": "band gap under pressure", "method": {"name": "r²SCAN+rVV10, from cells of slightly less and more volume with the shape and atoms relaxed, at 0 K", "program": "dft", "known_error": "In our tests of r²SCAN on nine mostly stiff crystals without moments, the gap's dE/d ln V was on average 1.0 eV from the measured one and its dE/dP 7 meV per GPa, though a soft crystal's error per GPa can be many times that."}, "notes": ["Its molecules, chains or layers are only weakly bound to one another, so the modulus, and any slope per GPa, is rough.", "The remaining notes are on the crystal's structure and ground state.", "r²SCAN+rVV10 puts Cu's and Ag's filled d levels too high, so such a compound's gap is typically 0.6 to 1.1 eV too narrow, and can close."], "values": {"gap_slope_with_pressure_meV_per_GPa": -99.7, "gap_slope_with_log_volume_eV": 2.51, "least_direct_gap_slope_with_log_volume_eV": 2.51, "hydrostatic_bulk_modulus_GPa": 25.1}, "structure": {"cell": {"a": 11.177, "b": 8.682, "c": 13.687, "beta": 105.69}, "sites": [["Ag", "8f", 0.0829, 0.1418, 0.4987], ["C", "8f", 0.1026, 0.319, 0.9129], ["C", "8f", 0.113, 0.395, 0.0753], ["C", "8f", 0.201, 0.4155, 0.912], ["C", "8f", 0.2106, 0.4926, 0.0741], ["O", "8f", 0.0597, 0.0657, 0.1872], ["O", "8f", 0.0952, 0.2624, 0.3188], ["O", "8f", 0.1719, 0.7837, 0.2144], ["N", "8f", 0.0595, 0.3078, 0.9948], ["N", "8f", 0.2446, 0.0015, 0.507], ["H", "8f", 0.0589, 0.2493, 0.8475], ["H", "8f", 0.0768, 0.3866, 0.141], ["H", "8f", 0.1396, 0.1113, 0.7119], ["H", "8f", 0.2381, 0.4197, 0.8468], ["H", "8f", 0.2561, 0.2092, 0.7066], ["H", "8f", 0.2542, 0.4364, 0.6389], ["S", "4e", 0, 0.1635, 0.25]], "relaxed_in": "r²SCAN+rVV10", "starting_structure": "a measured one from the Crystallography Open Database"}, "ground_state": {"method": "r²SCAN+rVV10", "program": "dft", "energy_above_hull_meV_per_atom": 245, "band_gap_eV": 1.45, "magnetic_order": "none"}, "notes_on_the_results": {"notes": ["With 2% less and more volume (steps of 0.02 in ln V), and the shape and atoms relaxed, the pressure changes by +0.54 and −0.47 GPa, which is a bulk modulus of 25.1 GPa. Each 1% of volume changes a by −0.32%, b by 0.88% and c by 0.31%, and the angles too.", "The r²SCAN+rVV10 gap changes by −49 meV when squeezed and by +52 meV when stretched, so dE/d ln V is 2.51 eV and dE/dP is −99.7 meV per GPa.", "The least direct gap changes by −52 meV when squeezed and by +49 meV when stretched, so its dE/d ln V is 2.51 eV and its dE/dP is −99.9 meV per GPa.", "The remaining notes are on the crystal's structure and ground state.", "Its volume ends 5% smaller than in the measured structure from which it began. The calculation leaves out thermal and zero-point expansion."]}, "run_times": {"this_property": ["r²SCAN+rVV10 relaxation in a fixed cell, 9 runs (66 atoms, 72 k-points): from 17 s (1 step) to 2.7 min (7 steps) on 16 vCPUs, summing to 12 min.", "r²SCAN+rVV10 single point with band energies, 3 runs (66 atoms, bands at 28 k-points): from 10 s (18 k-points) to 16 s (16 k-points) on 16 vCPUs (AMD EPYC), summing to 41 s.", "Together these used 3.4 vCPU-hours."]}}